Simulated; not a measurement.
{"formula": "SrAgBi", "space_group": "P6_3/mmc", "property": "Bader charges", "method": {"name": "r²SCAN+rVV10, with Bader's analysis of the density", "program": "our DFT code", "known_error": "In our tests on over 100 crystals, our DFT code's and VASP's mean charges of an element differed by 0.01 e in the median, and by about 0.3 e at most, in perchlorates, where our DFT code's match a calculation with all the electrons."}, "notes": ["A Bader charge is not an oxidation state: in a salt it's usually smaller, and in an alloy it also counts how the atoms share the space.", "Our own script averages the atoms' charges, and gives any maximum of the density on a bond between two like atoms of a non-metal or metalloid to those atoms.", "Electrons between the atoms, as in an electride, count as an atom's unless the density has a maximum there.", "The values leave out spin–orbit coupling."], "caution": "The crystal's structure or ground state is in some doubt; see the notes after the results.", "values": {"mean_charges_e": {"Sr": 1.42, "Ag": -0.41, "Bi": -1.02}, "mean_basin_volumes_Å3": {"Sr": 20.8, "Ag": 27.0, "Bi": 40.9}}, "structure": {"cell": {"a": 4.879, "c": 8.597}, "sites": [["Sr", "2a", 0, 0, 0], ["Ag", "2c", "1/3", "2/3", 0.25], ["Bi", "2d", "1/3", "2/3", 0.75]], "relaxed_in": "r²SCAN+rVV10", "starting_structure": "a measured one from the Crystallography Open Database"}, "ground_state": {"method": "r²SCAN+rVV10", "program": "our DFT code", "energy_above_hull_meV_per_atom": 0, "magnetic_order": "none"}, "notes_on_the_results": {"notes": ["The remaining notes are on the crystal's structure and ground state.", "The ground state's bands, in r²SCAN+rVV10, touch or overlap only slightly, and that functional can close a real gap."]}, "run_times": {"this_property": ["Our DFT code, r²SCAN+rVV10 single point with Bader charges (6 atoms, 600 k-points): 7 s on 4 vCPUs (AMD EPYC)."]}}